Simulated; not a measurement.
{"material": "amorphous SiO₂/largely crystalline HfO₂ with an oxide layer of 75% Be and 25% Ge", "family": "dipole layers between amorphous silica and largely crystalline hafnia", "design": {"dopant": "Be", "codopant": "Ge", "share": 25}, "added_cations_1e14_per_cm2": {"Be": 5.44, "Ge": 1.81}, "method": "Learned potentials made this structure. NEP89 quenched the two films, and PET-MAD relaxed them, and then, with every mass set to 25 u, melted the middle of the stack at 5000 K, held it at 3200 K for 4.5 ps, cooled it to 1400 K in 9 ps and then to 100 K, and relaxed it. r²SCAN at 500 eV (PAW, Γ point, dipole correction) then relaxed it for up to 12 steps, towards 0.12 eV/Å. Atoms tagged 0 stayed where the potentials put them, and those tagged 2 moved as one body. The undoped stacks' and crystalline oxides' values were calculated beforehand in the DFT code, with the same PAW files. A threshold shift is the vacuum step of a blank, which is the same stack with a layer of HfO₂, less this stack's.", "check_against_measurements": "This method missed its check: for six elements, differences between mean shifts were 0.32 V off, where 0.25 was allowed and predicting no change gives 0.44. That supports a large change's direction, and not its size. The other quantities are unchecked. No measured shift was compared for Be. No measured shift was compared for Ge.", "limits": "There is no silicon channel, gate metal or fixed charge, and the layer was put at the interface by hand. The potentials have no explicit long-range electrostatics. PET-MAD's energies favour large dipoles more than r²SCAN's do, so it probably exaggerates differences between layers. The slab's free faces can set its gap. The melt's height is fixed by an assumed volume for each oxide, which the added thickness mostly repeats.", "note": "This is one small glass. Its step scatters from glass to glass by 0.6 to 1.2 V, depending on the layer, so only the mean of many is a prediction. A state's shares are as the DFT code divides it among the atoms, and another division would give other shares.", "zero_of_the_shifts": "The blank only adds HfO₂ to HfO₂, which should shift nothing, yet its vacuum step lies 0.26 ± 0.05 V from that of the stack with no layer, for an unknown cause. So the zero of these shifts is unsure by about that much, and those from the blank were mostly more negative than the measured ones.", "threshold_shift_of_all_cells_V": {"mean": 0.095, "standard_error": 0.079, "cells": 124, "mean_from_the_stack_with_no_layer": 0.355}, "r2SCAN": {"vacuum_step_hafnia_less_silica_eV": -1.395, "slab_gap_eV": 4.074, "highest_filled_state_shares": {"O": 0.95, "Si": 0.0, "Hf": 0.05, "Be": 0.0, "Ge": 0.0}, "lowest_empty_state_shares": {"O": 0.43, "Si": 0.01, "Hf": 0.39, "Be": 0.02, "Ge": 0.14}, "threshold_shift_V": -0.02, "largest_force_left_eV_per_angstrom": 0.115, "dopants": {"Be": {"effective_coordination_number": 2.94, "oxygen_bond_angstrom": 1.551, "share_of_its_oxygens_on_Si": 0.6, "share_of_its_oxygens_on_Hf": 0.67}, "Ge": {"effective_coordination_number": 4.84, "oxygen_bond_angstrom": 1.838, "share_of_its_oxygens_on_Si": 0.2, "share_of_its_oxygens_on_Hf": 1.0}}, "Si_O_Si_bridges": 37, "oxygens_on_one_Si": 22, "O_O_bonds": 0}, "structure_from_the_learned_potentials": {"cell_angstrom": [10.5, 10.5, 28.0], "elements": "O O O O O Si Si O Si Si Si O Si Si O O O Si O Si Si O O Si Si Si O O O O O Si O O O O O O O O Si O O O Si O O O O O O O O Si O O O Si Si O Si Si Si O Si O Si O O O O O Hf O O O Hf O Hf O O O O O O O Hf O O O Hf Hf O O O O Hf O O O O O O Hf Hf O Hf O Hf O O Hf O O Hf Hf O O Hf O Hf O Hf O Hf O Hf O O Hf O Hf O O Hf O O O O O O O Hf Hf O Be O O Be O O O Ge Be Be Be O O Ge O Be O", "tags": "101011000000111100101101001100010011001110100001010111001011010010110110211222221212112212212221212111111112222111222112211211122212121221211211111111111111111111", "positions_angstrom": [[9.112, 7.446, 10.532], [6.463, 9.793, 5.321], [8.613, 5.736, 12.514], [7.145, 3.904, 5.702], [6.317, 4.266, 13.061], [9.322, 0.801, 9.089], [5.062, 9.721, 6.159], [4.737, 3.018, 6.245], [2.286, 0.317, 6.238], [1.471, 7.931, 7.507], [6.609, 5.971, 8.594], [3.157, 4.156, 7.975], [0.2, 3.042, 17.701], [8.493, 5.978, 10.892], [1.347, 8.153, 9.097], [1.743, 2.778, 18.144], [5.326, 6.929, 8.219], [5.747, 4.28, 6.436], [3.966, 0.238, 13.794], [3.699, 2.698, 7.434], [9.49, 8.929, 11.091], [7.014, 5.894, 10.168], [3.79, 0.089, 5.602], [2.945, 6.162, 11.511], [8.681, 3.822, 6.269], [6.807, 9.943, 8.588], [9.872, 10.023, 9.948], [3.016, 7.763, 11.33], [4.597, 8.189, 6.049], [6.177, 4.528, 7.987], [0.676, 4.201, 8.613], [3.878, 2.063, 10.218], [8.748, 3.639, 7.889], [8.982, 10.395, 5.382], [9.332, 4.744, 10.288], [4.755, 2.876, 11.374], [1.889, 9.407, 6.95], [8.011, 6.479, 7.873], [9.755, 2.196, 9.808], [7.677, 0.742, 9.056], [2.152, 4.235, 9.238], [4.516, 2.015, 8.653], [6.267, 8.344, 18.18], [9.978, 0.842, 7.598], [9.97, 1.032, 5.982], [5.452, 10.163, 7.698], [8.366, 7.775, 5.559], [2.471, 2.905, 10.118], [2.732, 6.909, 7.255], [0.193, 8.696, 12.188], [0.962, 0.732, 5.374], [1.498, 1.285, 14.208], [3.585, 0.617, 10.851], [2.63, 0.311, 14.81], [9.45, 2.54, 5.622], [2.49, 1.681, 7.112], [5.57, 9.995, 12.231], [7.912, 9.303, 5.9], [6.66, 8.972, 11.549], [6.454, 9.056, 9.923], [9.066, 6.73, 6.613], [4.818, 4.081, 12.477], [4.341, 6.862, 6.91], [4.889, 5.607, 6.005], [5.591, 8.851, 16.828], [9.337, 5.275, 5.932], [9.741, 3.687, 9.153], [5.522, 10.476, 16.765], [0.046, 7.358, 6.944], [2.339, 5.554, 10.133], [5.344, 5.87, 15.014], [7.828, 9.237, 7.533], [9.556, 9.417, 21.139], [9.676, 6.208, 19.012], [2.977, 0.585, 16.363], [0.169, 0.667, 20.86], [6.888, 7.667, 22.23], [5.736, 2.417, 22.669], [4.297, 2.415, 21.15], [2.928, 9.409, 22.612], [8.27, 10.475, 16.657], [0.484, 5.918, 22.675], [4.952, 4.174, 17.319], [5.737, 5.92, 22.669], [4.34, 5.898, 19.07], [0.055, 4.433, 16.929], [6.888, 4.168, 22.235], [2.927, 5.912, 22.623], [3.69, 9.482, 18.987], [0.17, 4.166, 20.863], [9.553, 2.418, 21.142], [3.181, 7.532, 18.568], [2.891, 0.666, 20.664], [5.416, 4.165, 20.854], [2.928, 2.408, 22.628], [9.213, 7.663, 16.874], [9.555, 5.918, 21.138], [4.121, 2.434, 19.031], [0.484, 2.415, 22.679], [8.652, 7.91, 14.265], [7.204, 2.464, 17.83], [9.763, 2.456, 18.919], [9.725, 10.145, 14.59], [2.834, 0.757, 18.417], [6.962, 6.432, 13.981], [1.68, 7.99, 17.237], [10.04, 1.742, 14.653], [5.418, 7.664, 20.844], [4.299, 5.913, 21.149], [2.894, 7.653, 20.664], [8.175, 2.421, 22.607], [8.071, 7.487, 18.519], [7.22, 5.651, 18.264], [1.904, 5.853, 18.486], [1.636, 7.663, 22.249], [1.635, 4.162, 22.255], [8.144, 4.167, 20.65], [6.487, 7.588, 12.365], [1.638, 4.826, 14.395], [8.144, 0.671, 20.65], [6.885, 0.668, 22.233], [9.191, 9.265, 19.077], [9.558, 0.465, 18.247], [8.175, 9.418, 22.6], [3.163, 4.25, 18.382], [5.795, 2.992, 15.242], [6.752, 1.447, 16.189], [2.892, 4.155, 20.671], [0.485, 9.415, 22.677], [4.301, 9.414, 21.141], [8.17, 9.541, 11.839], [1.637, 0.663, 22.251], [6.851, 0.034, 14.471], [0.172, 7.668, 20.855], [6.431, 4.04, 18.733], [5.736, 9.417, 22.663], [8.176, 5.921, 22.602], [0.969, 0.161, 18.288], [8.146, 7.665, 20.648], [6.578, 8.264, 15.594], [2.874, 4.55, 16.069], [5.414, 0.667, 20.848], [0.173, 8.337, 14.112], [0.239, 6.424, 17.345], [10.287, 1.877, 16.58], [4.132, 0.09, 12.119], [8.122, 2.288, 14.675], [8.049, 4.88, 14.724], [2.181, 8.252, 10.242], [10.447, 3.767, 13.928], [1.948, 5.791, 12.743], [4.077, 8.19, 16.654], [4.617, 4.353, 15.495], [5.548, 10.353, 13.737], [7.106, 3.579, 14.366], [9.152, 4.75, 13.659], [0.7, 6.511, 15.026], [4.381, 5.48, 11.774], [8.046, 9.363, 15.182], [2.016, 9.214, 14.84], [2.61, 8.565, 16.17], [3.745, 3.941, 13.788]]}, "structure_after_r2SCAN": {"cell_angstrom": [10.5, 10.5, 28.0], "elements": "O O O O O Si Si O Si Si Si O Si Si O O O Si O Si Si O O Si Si Si O O O O O Si O O O O O O O O Si O O O Si O O O O O O O O Si O O O Si Si O Si Si Si O Si O Si O O O O O Hf O O O Hf O Hf O O O O O O O Hf O O O Hf Hf O O O O Hf O O O O O O Hf Hf O Hf O Hf O O Hf O O Hf Hf O O Hf O Hf O Hf O Hf O Hf O O Hf O Hf O O Hf O O O O O O O Hf Hf O Be O O Be O O O Ge Be Be Be O O Ge O Be O", "tags": "101011000000111100101101001100010011001110100001010111001011010010110110211222221212112212212221212111111112222111222112211211122212121221211211111111111111111111", "positions_angstrom": [[9.134, 7.451, 10.373], [6.463, 9.793, 5.321], [8.664, 5.881, 12.436], [7.145, 3.904, 5.702], [6.363, 4.43, 12.859], [9.307, 0.823, 9.071], [5.062, 9.721, 6.159], [4.737, 3.018, 6.245], [2.286, 0.317, 6.238], [1.471, 7.931, 7.507], [6.609, 5.971, 8.594], [3.157, 4.156, 7.975], [0.182, 3.223, 17.368], [8.516, 6.01, 10.819], [1.322, 8.204, 9.084], [1.72, 2.966, 17.812], [5.326, 6.929, 8.219], [5.747, 4.28, 6.436], [3.985, 0.371, 13.571], [3.699, 2.698, 7.434], [9.503, 8.914, 10.959], [7.02, 5.894, 10.156], [3.79, 0.089, 5.602], [3.022, 6.288, 11.319], [8.681, 3.822, 6.269], [6.807, 9.943, 8.588], [9.896, 10.048, 9.878], [3.155, 7.888, 11.16], [4.597, 8.189, 6.049], [6.177, 4.528, 7.987], [0.676, 4.201, 8.613], [3.869, 2.107, 10.195], [8.748, 3.639, 7.889], [8.982, 10.395, 5.382], [9.335, 4.738, 10.281], [4.831, 2.867, 11.306], [1.889, 9.407, 6.95], [8.011, 6.479, 7.873], [9.748, 2.202, 9.811], [7.662, 0.747, 9.066], [2.152, 4.296, 9.22], [4.516, 2.015, 8.653], [6.244, 8.539, 17.878], [9.978, 0.842, 7.598], [9.97, 1.032, 5.982], [5.452, 10.163, 7.698], [8.366, 7.775, 5.559], [2.506, 3.028, 10.173], [2.732, 6.909, 7.255], [0.239, 8.706, 12.017], [0.962, 0.732, 5.374], [1.527, 1.503, 13.908], [3.492, 0.653, 10.752], [2.624, 0.504, 14.528], [9.45, 2.54, 5.622], [2.49, 1.681, 7.112], [5.575, 10.055, 12.044], [7.912, 9.303, 5.9], [6.648, 8.98, 11.446], [6.443, 8.989, 9.838], [9.066, 6.73, 6.613], [4.874, 4.177, 12.285], [4.341, 6.862, 6.91], [4.889, 5.607, 6.005], [5.577, 9.048, 16.522], [9.337, 5.275, 5.932], [9.745, 3.688, 9.147], [5.522, 10.668, 16.445], [0.046, 7.358, 6.944], [2.313, 5.688, 9.99], [5.33, 6.04, 14.836], [7.828, 9.237, 7.533], [9.5, 9.617, 20.793], [9.633, 6.403, 18.68], [2.97, 0.798, 16.067], [0.113, 0.867, 20.513], [6.831, 7.867, 21.884], [5.68, 2.617, 22.323], [4.241, 2.615, 20.803], [2.872, 9.608, 22.265], [8.276, 10.644, 16.375], [0.428, 6.117, 22.329], [4.98, 4.33, 17.074], [5.681, 6.12, 22.323], [4.308, 6.111, 18.728], [0.039, 4.618, 16.612], [6.832, 4.368, 21.889], [2.871, 6.112, 22.277], [3.68, 9.679, 18.654], [0.113, 4.365, 20.516], [9.497, 2.617, 20.796], [3.166, 7.731, 18.229], [2.835, 0.865, 20.318], [5.36, 4.365, 20.507], [2.872, 2.608, 22.282], [9.246, 7.886, 16.538], [9.499, 6.117, 20.792], [4.062, 2.601, 18.708], [0.428, 2.614, 22.333], [8.656, 8.072, 14.024], [7.246, 2.66, 17.522], [9.746, 2.668, 18.596], [9.746, 10.31, 14.315], [2.81, 0.957, 18.104], [6.991, 6.581, 13.881], [1.668, 8.183, 16.902], [10.049, 1.903, 14.326], [5.362, 7.863, 20.498], [4.243, 6.113, 20.802], [2.838, 7.853, 20.317], [8.119, 2.621, 22.261], [8.072, 7.717, 18.166], [7.229, 5.864, 17.871], [1.885, 6.044, 18.166], [1.58, 7.862, 21.902], [1.578, 4.362, 21.909], [8.088, 4.367, 20.304], [6.424, 7.621, 12.252], [1.678, 4.946, 14.158], [8.088, 0.871, 20.304], [6.829, 0.868, 21.886], [9.178, 9.456, 18.743], [9.551, 0.668, 17.939], [8.119, 9.618, 22.254], [3.152, 4.429, 18.07], [5.806, 3.149, 14.985], [6.776, 1.627, 15.901], [2.836, 4.355, 20.325], [0.429, 9.615, 22.33], [4.245, 9.613, 20.795], [8.173, 9.513, 11.701], [1.58, 0.863, 21.904], [6.892, 0.214, 14.182], [0.116, 7.868, 20.508], [6.519, 4.253, 18.433], [5.68, 9.617, 22.316], [8.12, 6.121, 22.256], [0.948, 0.344, 17.957], [8.09, 7.865, 20.301], [6.583, 8.448, 15.313], [2.885, 4.701, 15.829], [5.358, 0.867, 20.501], [0.176, 8.455, 13.946], [0.245, 6.598, 17.039], [10.272, 2.059, 16.256], [4.116, 0.09, 11.958], [8.14, 2.453, 14.369], [8.051, 5.009, 14.616], [2.192, 8.414, 10.195], [10.464, 3.936, 13.707], [2.037, 5.965, 12.568], [4.069, 8.398, 16.319], [4.636, 4.504, 15.269], [5.564, 10.522, 13.512], [7.129, 3.735, 14.135], [9.179, 4.902, 13.573], [0.717, 6.629, 14.792], [4.417, 5.505, 11.478], [8.07, 9.549, 14.902], [2.007, 9.416, 14.55], [2.612, 8.756, 15.852], [3.783, 4.085, 13.574]]}, "run_times": ["melt and quench of 2 cells with the learned potential PET-MAD, 64 runs (162 atoms): 2,275 to 5,627 s each on 4 vCPUs (AMD EPYC, Intel Xeon).", "r²SCAN relaxation, 128 runs (162 atoms): 109 to 960 s each on 16 vCPUs (AMD EPYC, Intel Xeon).", "HSE06 single point, 4 runs (162 atoms): 334 to 816 s each on 16 vCPUs (AMD EPYC, Intel Xeon)."]}